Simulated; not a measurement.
{"formula": "LiTi2I6", "space_group": "P-1", "property": "orbital make-up of the electronic states", "method": {"name": "r²SCAN+U+rVV10 (U = 1.4 eV on Ti), with Löwdin's projections of the states", "program": "our DFT code", "known_error": "In our tests on eleven compounds of Cr to Ni, VASP's U, which acts on other orbitals than our DFT code's, gave the d states 1 to 9 points more of the valence edge, in one made the lowest empty state another band's, and moved the d states' centre up by up to 0.4 eV and the anion's p down by up to 0.6 in the five where those were compared, while another choice of orbitals often changes a share by 10 to 60% of itself."}, "notes": ["Our DFT code projects the states on free atoms' orbitals, made orthogonal by Löwdin's method, and our own script averages over energy, so counts and shares are approximate.", "A shell's centre is the mean energy of the middle 80% of its filled states, over all its element's atoms, and its marks are the means around their 10% and 90% points. Its count includes its share of the bonds, so a formally empty shell has one too.", "Energies are from the valence-band top, and states are counted down to −17 eV. A shell may have gaps between its marks, so its centre is a mean and needn't be a level. Weight in a distant band can pull a mark far out, and the centre too.", "The U lowers the filled states of the shell that it acts on and raises the empty ones, so these figures depend on its size.", "The shares of the highest filled and the lowest empty state are means over any states that are degenerate with them. Those within 0.3 eV can differ, since a flatter band nearby can outweigh that state.", "The rest of the states lies in shells that aren't named, such as most elements' outer s, or in no orbital, as between the atoms. Most metals' empty p shells aren't projected on, so their neighbours' counts and shares take in part of that weight.", "These states are calculated without spin–orbit coupling, which would split I 5p.", "The remaining notes are on the crystal's structure and ground state.", "In our tests on five chlorides and bromides, the gap in r²SCAN with a U was up to 1.5 eV too narrow.", "r²SCAN+U+rVV10 can choose the wrong magnetic order, or give one to a crystal that really has none.", "With a U, an order of the d orbitals can distort a crystal far more than it really does."], "caution": "The crystal's structure or ground state is in some doubt; see the notes after the results.", "structure": {"cell": {"a": 7.275, "b": 8.338, "c": 10.876, "alpha": 100.87, "beta": 96.59, "gamma": 106.92}, "sites": [["Li", "2i", 0.0018, 0.2691, 0.0009], ["Ti", "2i", 0.0007, 0.0849, 0.3226], ["Ti", "2i", 0.0021, 0.5815, 0.3268], ["I", "2i", 0.2319, 0.1974, 0.58], ["I", "2i", 0.2364, 0.7114, 0.5859], ["I", "2i", 0.2413, 0.0398, 0.905], ["I", "2i", 0.2444, 0.8847, 0.256], ["I", "2i", 0.2471, 0.5424, 0.9156], ["I", "2i", 0.2531, 0.3716, 0.2608]], "relaxed_in": "r²SCAN+U+rVV10 (U = 1.4 eV on Ti)", "starting_structure": "a calculated one from the Alexandria database"}, "values": {"filled_shells": {"Ti 3d": {"electrons_per_atom": 2.6, "centre_eV": -1.78, "lower_mark_eV": -4.6, "upper_mark_eV": -0.1}, "I 5p": {"electrons_per_atom": 5.4, "centre_eV": -2.8, "lower_mark_eV": -4.3, "upper_mark_eV": -1.5}}, "shares_within_0.3_eV_of_the_valence_band_top_percent": {"Ti 3d": 82, "I 5p": 16, "the rest": 2}, "shares_within_0.3_eV_of_the_conduction_band_bottom_percent": {"Ti 3d": 87, "I 5p": 11, "the rest": 2}, "shares_of_the_highest_filled_state_percent": {"Ti 3d": 77, "I 5p": 22, "the rest": 1}, "shares_of_the_lowest_empty_state_percent": {"Ti 3d": 83, "I 5p": 15, "the rest": 3}}, "ground_state": {"method": "r²SCAN+U+rVV10", "program": "our DFT code", "energy_above_hull_meV_per_atom": 15, "magnetic_order": "antiferromagnetic", "kind_of_order_is_decided_in_this_method": false}, "notes_on_the_results": {"notes": ["The remaining notes are on the crystal's structure and ground state.", "The crystal's relaxation began in space group C2/m with 9 atoms in the primitive cell, and didn't keep that symmetry.", "Against the structure on which the magnetic orders were first compared, the lowest one's relaxation shifts atoms by up to 0.15 Å.", "The electrons with a U may settle in several states, and this is the lowest that a search found in this cell."]}, "run_times": {"this_property": ["Our DFT code, r²SCAN+U+rVV10 single point with density of states (36 atoms, 36 k-points, 180-point k-mesh for the density of states, spin-polarised): 14 min on 16 vCPUs (Intel Xeon)."]}}